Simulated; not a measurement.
{"formula": "Ba2MgAsP", "space_group": "Cmc2_1", "property": "phonon spectrum", "method": {"name": "harmonic phonons by finite displacements in r²SCAN+rVV10", "program": "The DFT code for the forces and phonopy 4.13 for the interpolation, with our own scripts for the force constants and sums", "known_error": "In our tests of r²SCAN on insulators without moments, the highest optical frequency at Γ, without any longitudinal shift, was typically 1.3% from the measured one (91 crystals) and the entropy at 298 K 1.2% (62), with nine in ten within about 6 and 4%, but one soft polar mode was 30% too low."}, "notes": ["The force constants are from frozen waves at 12 distinct wavevectors, on a superlattice that is at least 16 Å across.", "The LO–TO splitting is from Born charges and ε∞ found by perturbation theory with r²SCAN.", "The optical frequencies at Γ are without the shift of the longitudinal modes.", "The sums over the modes are given whether or not the crystal survives to each temperature, and leave out anharmonicity and thermal expansion.", "An instability between the calculated wavevectors could be missed, as could a weak one to a uniform strain.", "The Debye temperature is that of a Debye spectrum with the same mean frequency, and can lie far from the usual one, which rests on the sound waves.", "The dispersion's lines are in the reciprocal axes of the conventional cell, and run from Γ up to the wave that doubles the primitive cell. A point with * is interpolated, which is least sure for the lowest branches, and can make a real mode imaginary. At ζ = 0 the longitudinal modes have their shift for that direction.", "Wavevectors q are in the reciprocal axes of the conventional cell. After ≡ comes the shortest equivalent one."], "caution": "The crystal's structure or ground state is in some doubt; see the notes after the results.", "values": {"has_imaginary_modes": false, "highest_frequency_cm-1": 319, "optical_frequencies_at_gamma_cm-1": [59, 63, 66, 72, 80, 85, 86, 103, 115, 120, 124, 128, 132, 134, 146, 150, 152, 163, 176, 184, 197, 230, 239, 262, 276, 281, 282], "highest_longitudinal_frequency_at_gamma_cm-1": 319, "frequencies_at_zone_boundary_cm-1": {"q = (1, 0, 0) ≡ (0, 1, 0)": [35, 42, 48, 52, 62, 65, 74, 78, 83, 85, 98, 107, 124, 127, 132, 137, 139, 148, 152, 152, 174, 175, 187, 192, 235, 242, 279, 281, 281, 286], "q = (0, 0, 1/2)": [36, 36, 49, 49, 62, 62, 73, 73, 82, 82, 104, 104, 125, 125, 128, 128, 139, 139, 149, 149, 181, 181, 189, 189, 252, 252, 274, 274, 281, 281], "q = (1, 0, 1/2) ≡ (0, 1, 1/2)": [40, 40, 55, 55, 66, 66, 70, 70, 82, 82, 106, 106, 128, 128, 128, 128, 142, 142, 150, 150, 171, 171, 197, 197, 238, 238, 281, 281, 282, 282], "q = (1/2, 1/2, 1/2)": [51, 51, 74, 74, 80, 80, 85, 85, 90, 90, 98, 98, 122, 122, 135, 135, 147, 147, 183, 183, 192, 192, 215, 215, 228, 228, 268, 268, 271, 271], "q = (1/2, 1/2, 0)": [62, 66, 69, 71, 79, 80, 85, 86, 88, 95, 97, 106, 119, 122, 129, 140, 146, 147, 180, 184, 184, 203, 211, 214, 222, 226, 262, 269, 270, 279]}, "dispersion_cm-1": {"(ζ, 0, 0)": {"ζ = 0": [0, 0, 0, 59, 63, 67, 72, 80, 85, 86, 103, 115, 120, 124, 128, 134, 145, 146, 150, 163, 166, 176, 184, 197, 230, 239, 262, 276, 281, 319], "ζ = 1/2*": [62, 66, 69, 71, 79, 80, 84, 85, 88, 95, 97, 107, 119, 122, 129, 141, 146, 147, 180, 182, 185, 203, 211, 213, 222, 226, 262, 267, 275, 276], "ζ = 1": [35, 42, 48, 52, 62, 65, 74, 78, 83, 85, 98, 107, 124, 127, 132, 137, 139, 148, 152, 152, 174, 175, 187, 192, 235, 242, 279, 281, 281, 286]}, "(0, ζ, 0)": {"ζ = 0": [0, 0, 0, 59, 63, 66, 73, 80, 85, 86, 104, 115, 124, 128, 132, 134, 145, 146, 152, 152, 163, 176, 187, 200, 230, 247, 276, 281, 282, 287], "ζ = 1/2*": [22, 25, 36, 56, 61, 64, 73, 80, 85, 90, 97, 112, 124, 128, 132, 135, 142, 147, 152, 153, 168, 175, 188, 196, 232, 245, 277, 280, 282, 287], "ζ = 1": [35, 42, 48, 52, 62, 65, 74, 78, 83, 85, 98, 107, 124, 127, 132, 137, 139, 148, 152, 152, 174, 175, 187, 192, 235, 242, 279, 281, 281, 286]}, "(0, 0, ζ)": {"ζ = 0": [0, 0, 0, 60, 63, 66, 72, 80, 85, 86, 103, 115, 120, 124, 132, 132, 143, 146, 150, 152, 173, 176, 184, 197, 239, 262, 264, 281, 282, 282], "ζ = 1/4*": [21, 27, 37, 54, 60, 66, 68, 75, 81, 94, 102, 111, 120, 125, 130, 131, 141, 144, 147, 152, 174, 183, 186, 193, 243, 260, 266, 280, 281, 282], "ζ = 1/2": [36, 36, 49, 49, 62, 62, 73, 73, 82, 82, 104, 104, 125, 125, 128, 128, 139, 139, 149, 149, 181, 181, 189, 189, 252, 252, 274, 274, 281, 281]}}, "density_of_states": {"bin_width_cm-1": 20, "percent_of_modes": [0, 2, 7, 14, 13, 4, 14, 8, 6, 10, 3, 6, 4, 4, 5, 1]}, "mean_frequency_cm-1": 146, "mean_frequency_by_element_cm-1": {"Ba": 87, "Mg": 217, "As": 129, "P": 210}, "debye_temperature_of_the_mean_frequency_K": 280, "widest_gap_cm-1": 6, "branch_groups": [{"branches": 24, "range_cm-1": [0, 216], "kinetic_energy_percent": {"Ba": 49, "As": 25, "Mg": 13, "P": 13}}, {"branches": 6, "range_cm-1": [222, 319], "kinetic_energy_percent": {"P": 50, "Mg": 47}}], "zero_point_energy_meV_per_atom": 27.2, "vibrational_free_energy_meV_per_atom": {"50 K": 26, "100 K": 21, "200 K": -2, "298 K": -36, "600 K": -183, "1000 K": -439}, "vibrational_entropy_J_per_K_mol_atoms": {"50 K": 5.3, "100 K": 14.5, "200 K": 28.5, "298 K": 37.8, "600 K": 54.8, "1000 K": 67.4}, "isochoric_heat_capacity_J_per_K_mol_atoms": {"50 K": 9.4, "100 K": 17.3, "200 K": 22.4, "298 K": 23.7, "600 K": 24.6, "1000 K": 24.8}, "isochoric_specific_heat_at_298_K_J_per_g_K": 0.293, "mean_on_site_force_constant_N_per_m": {"Ba": 72, "Mg": 73, "As": 78, "P": 86}, "rms_displacement_along_one_axis_at_298_K_Å": {"Ba": 0.106, "Mg": 0.109, "As": 0.098, "P": 0.103}, "rms_displacement_along_one_axis_at_0_K_Å": {"Ba": 0.041, "Mg": 0.06, "As": 0.044, "P": 0.055}, "rms_displacement_by_axis_at_298_K_Å": {"Ba": {"a": 0.101, "b": 0.11, "c": 0.107}, "Mg": {"a": 0.098, "b": 0.11, "c": 0.117}, "As": {"a": 0.094, "b": 0.104, "c": 0.095}, "P": {"a": 0.091, "b": 0.104, "c": 0.112}}}, "structure": {"cell": {"a": 4.509, "b": 17.039, "c": 8.137}, "sites": [["Ba", "4a", 0, 0.0446, 0], ["Ba", "4a", 0, 0.2064, 0.3359], ["Mg", "4a", 0, 0.4058, 0.1432], ["As", "4a", 0, 0.4427, 0.8047], ["P", "4a", 0, 0.1666, 0.7128]], "relaxed_in": "r²SCAN+rVV10", "starting_structure": "a calculated one from the Open Quantum Materials Database"}, "ground_state": {"method": "r²SCAN+rVV10", "program": "dft", "energy_above_hull_meV_per_atom": 1, "magnetic_order": "none"}, "notes_on_the_results": {"notes": ["The zone's boundary is listed only where a wave doubles the cell. The softest mode there has 64% of its kinetic energy on Ba and 27% on As, and moves the atoms mostly along c.", "The remaining notes are on the crystal's structure and ground state.", "At its size, the gap in r²SCAN+rVV10 is typically 20 to 40% too narrow, by our tests, and can be under half the real one."]}, "run_times": {"this_property": ["r²SCAN+rVV10 single point (10 atoms, 96 k-points): 27 s on 4 vCPUs (Intel Xeon).", "r²SCAN+rVV10 single point, 150 runs: from 5 s (10 atoms, 96 k-points) to 1.9 min (60 atoms, 16 k-points) on 16 vCPUs, summing to 99 min.", "r²SCAN DFPT permittivity and Born charges with their ground state (10 atoms, 80 k-points, further k-points of its own for the field's response): 49 s on 16 vCPUs (AMD EPYC).", "phonopy, phonon spectrum and thermal properties from given force constants (10 atoms): 2 s on 4 vCPUs (Intel Xeon).", "phonopy, phonon density of states from given force constants (10 atoms): 2 s on 4 vCPUs (Intel Xeon).", "phonopy, phonon dispersion from given force constants (10 atoms): 1 s on 4 vCPUs (Intel Xeon).", "Together these used 27 vCPU-hours."]}}